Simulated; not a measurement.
{"formula": "In3AlAs4", "space_group": "P-43m", "property": "a dopant's or impurity's charge states, levels and formation energy", "of": {"defect": "Er on In's site"}, "series": ["Guests on In's site in In3AlAs4 (P-43m)", "Er on In's site in different crystals"], "results": {"r²SCAN+rVV10": {"method": {"name": "r²SCAN+rVV10 supercell at one k-point, searched from several starting structures in PBEsol, corrected for its size, and set against HSE06's band edges, with the energies of the states that are stable or nearly so from a larger supercell of 96 atoms at four k-points, with the 4f electrons of Er held in the core, as many as Er³⁺ has", "program": "VASP 6.6.1 for the supercells and the alignment of the band edges, and our DFT code for the host's permittivities, gap in HSE06 and competing phases, with our own scripts for the search, the relaxations and the size correction", "known_error": "As it's run here, against 16 measured levels of s and p elements on a site (12 in Si or Ge), this method was 0.09 eV off on average, or 7% of the gap (34% at worst), where guessing mid-gap is 31% off. That passed our mark. It gave no value for 2 more. The tests of the method as it's run here weren't blind: the calculation, and our rules for which values count, were refined after results on those cases had been seen, though nothing was fitted to them. Any level at which the 4f shell of Er gains or loses an electron is missing, and so is any charge that needs one. Formation energies were checked only for 8 interstitial 3d metals in Si, and were 0.43 eV (16%) from measured ones on average, and mostly too low.", "formation_energies": "They are VASP's, all raised by 0.04 eV, which is our DFT code's difference from it on single points at a charge of 0, each with its own elements. That is because VASP's PAW files here are lighter."}, "values": {"host_band_gap_in_HSE06_eV": 1.04, "stable_charges": [0], "transition_levels": [], "formation_energy_with_fermi_level_at_valence_band_top_eV": {"0": 1.68}, "formation_energy_with_fermi_level_in_mid_gap_eV": 1.68, "growth_for_these_energies": {"favours_the_defect": "most", "chemical_potentials_from_elements_at_0_K_eV": {"Er": -2.84, "In": 0.0}, "in_equilibrium_with": ["the phases into which the crystal would decompose, in its place", "solid InAs from the Materials Project", "solid ErAs from the Materials Project"]}}, "bader_charges": {"method": "Bader's partition of r²SCAN+rVV10's density in our DFT code, on VASP's structures and spins, in units of e. They are usually much smaller than formal charges.", "by_the_cell's_charge": {"0": {"guest": 1.72, "atom_that_it_replaces": 0.84, "nearest_neighbours": [{"element": "As", "count": 4, "mean_charge": -1.38, "in_the_perfect_crystal": -1.15}]}}}, "second_code": {"method": "Our DFT code repeated the stable states in r²SCAN+rVV10 as single points on VASP's structures and spins, with its own PAW files and its own energies of the elements. It then searched each for a lower electronic state, with the spin free and the atoms held. The structures, the band edges, any change in a larger supercell and any hydrogen-like estimate are taken from the first calculation, so those aren't checked.", "formation_energy_from_the_elements_in_mid_gap": {"VASP_eV": -1.19, "dft_eV": -1.16, "difference_as_percent": 3.1}, "search_by_charge": {"0": "It found no state more than 0.05 eV lower."}}}, "HSE06": {"method": {"name": "HSE06 supercell at one k-point, with the atoms relaxed from where r²SCAN+rVV10 left them after a search in PBEsol, and corrected for its size, with r²SCAN+rVV10's changes of energy in a larger supercell of 96 atoms at four k-points, with the 4f electrons of Er held in the core, as many as Er³⁺ has", "program": "Our DFT code, after the semilocal runs in VASP 6.6.1, with our own scripts for the search, the relaxations and the size correction", "known_error": "As it's run here, against 18 measured levels of s and p elements on a site (13 in Si or Ge), this method was 0.08 eV off on average, or 9% of the gap (36% at worst), and mostly too high, where guessing mid-gap is 32% off. That passed our mark. The tests of the method as it's run here weren't blind: the calculation, and our rules for which values count, were refined after results on those cases had been seen, though nothing was fitted to them. Any level at which the 4f shell of Er gains or loses an electron is missing, and so is any charge that needs one."}, "values": {"host_band_gap_eV": 1.04, "stable_charges": [0], "transition_levels": []}}, "DD-RSH-CAM": {"method": {"name": "DD-RSH-CAM supercell at one k-point, with the atoms relaxed from where r²SCAN+rVV10 left them after a search in PBEsol, and corrected for its size, with r²SCAN+rVV10's changes of energy in a larger supercell of 96 atoms at four k-points, with the 4f electrons of Er held in the core, as many as Er³⁺ has", "program": "Our DFT code, after the semilocal runs in VASP 6.6.1, with our own scripts for the search, the relaxations and the size correction", "known_error": "As it's run here, against 16 measured levels of s and p elements on a site (13 in Si or Ge), this method was 0.10 eV off on average, or 10% of the gap (42% at worst), and mostly too high, where guessing mid-gap is 31% off. That passed our mark. It gave no value for 2 more. The tests of the method as it's run here weren't blind: the calculation, and our rules for which values count, were refined after results on those cases had been seen, though nothing was fitted to them. Any level at which the 4f shell of Er gains or loses an electron is missing, and so is any charge that needs one."}, "values": {"host_band_gap_eV": 1.15, "stable_charges": [0], "transition_levels": []}}}, "agreement": "The functionals r²SCAN+rVV10, HSE06 and DD-RSH-CAM agree that this defect stays neutral, with no donor or acceptor level. These results aren't independent: the hybrids start from r²SCAN+rVV10's structures and spins, or from each other's, and try no other charge, and r²SCAN+rVV10 takes HSE06's band edges.", "formation_energy_from_the_elements_in_mid_gap": {"about": "The guest comes from its element at 0 K, and any atom that it replaces returns to its own, so no compound limits their chemical potentials. The Fermi level is in the middle of HSE06's gap, and each method has its own lowest charge there. The elements have r²SCAN's structures and magnetic orders in each method, but for weak moments and moves worth under 0.05 eV, and any change that r²SCAN found in a larger supercell is added in each. Unless it's noted otherwise, the r²SCAN and rev-vdW-DF2 values are VASP's, shifted by our DFT code's difference from it on single points in r²SCAN. The HSE06 value comes from the same code and supercells as its levels, with no dispersion forces. The rev-vdW-DF2 value comes from single points in VASP on r²SCAN's structures and spins, at each charge within 0.5 eV of the lowest in r²SCAN. HSE06's and rev-vdW-DF2's formation energies haven't been checked against measurements. The 4f electrons of Er are held in the core, in the metal too, which may move all these values alike by some tenths of an eV.", "r²SCAN+rVV10": {"program": "VASP, shifted towards our DFT code", "charge": 0, "energy_eV": -1.16}, "HSE06": {"program": "our DFT code", "charge": 0, "energy_eV": -1.14, "by_charge_with_fermi_level_at_valence_band_top_eV": {"0": -1.14}}, "rev-vdW-DF2": {"program": "VASP, shifted towards our DFT code", "charge": 0, "energy_eV": -0.94}, "agreement": {"on_the_sign": "they agree", "spread_eV": 0.22, "spread_as_percent_of_the_mean_size": 20}}, "explaining_quantities": {"about": "These are for the first supercell, and the charges that came out stable, except those whose energy is only an estimate. Each functional relaxes from the last one's structure, and stops once it's predicted to gain under 8 meV more (16 in r²SCAN, after its first step), so distances may be a few hundredths of an Å off its own minimum, or still the last one's. One k-point can split bonds that should be equal, by as much as 6% for a soft centre in a narrow gap, and so a splitting of that size doesn't show a real distortion. A guest's move off its site may be false too. Orbitals are Kohn–Sham ones at the supercell's one k-point, which misses the band edges, and count from that functional's own valence-band top with no correction for the cell's charge, so they aren't transition levels. The nearest atoms needn't all be bonded.", "host_band_edges_on_r²SCAN+rVV10's_structure_with_the_mean_potentials_aligned": {"r²SCAN+rVV10": {"valence_band_top_eV": 0.0, "conduction_band_bottom_eV": 0.74}, "HSE06": {"valence_band_top_eV": -0.17, "conduction_band_bottom_eV": 0.87}}, "host_static_permittivity_in_r²SCAN_principal_values": [13.6, 13.6, 13.6], "r²SCAN+rVV10": {"moments_and_shares": "within VASP's atomic spheres", "nearest_atoms_of_the_replaced_atom_Å": {"As": [2.62, 2.62, 2.62, 2.63]}, "by_charge": {"0": {"no_atom_moved_in_this_functional": true, "nearest_atoms_Å": {"As": [2.7, 2.7, 2.7, 2.7]}, "guest_off_its_site_Å": 0.02, "largest_move_of_a_host_atom_Å": 0.1, "the_cell's_moment_μB": 0, "highest_filled_orbital": {"eV": -0.47, "percent_on_the_guest": 6}, "lowest_empty_orbital": {"eV": 2.03, "percent_on_the_guest": 17}}}}, "HSE06": {"moments_and_shares": "Hirshfeld's and Voronoi's, in our DFT code", "nearest_atoms_of_the_replaced_atom_Å": {"As": [2.62, 2.62, 2.62, 2.63]}, "by_charge": {"0": {"nearest_atoms_Å": {"As": [2.74, 2.75, 2.75, 2.75]}, "guest_off_its_site_Å": 0.02, "largest_move_of_a_host_atom_Å": 0.13, "the_cell's_moment_μB": 0, "highest_filled_orbital": {"eV": -0.52, "percent_on_the_guest": 2}, "lowest_empty_orbital": {"eV": 2.39, "percent_on_the_guest": 7}}}}, "DD-RSH-CAM": {"moments_and_shares": "Hirshfeld's and Voronoi's, in our DFT code", "nearest_atoms_of_the_replaced_atom_Å": {"As": [2.62, 2.62, 2.62, 2.63]}, "by_charge": {"0": {"nearest_atoms_Å": {"As": [2.75, 2.75, 2.75, 2.75]}, "guest_off_its_site_Å": 0.02, "largest_move_of_a_host_atom_Å": 0.14, "the_cell's_moment_μB": 0, "highest_filled_orbital": {"eV": -0.5, "percent_on_the_guest": 3}, "lowest_empty_orbital": {"eV": 2.42, "percent_on_the_guest": 8}}}}}, "structure": {"host": {"relaxed_in": "r²SCAN+rVV10", "relaxed_by": "our DFT code", "cell": {"a": 5.973}, "sites": [["In", "3c", 0, 0.5, 0.5], ["Al", "1a", 0, 0, 0], ["As", "4e", 0.2392, 0.2392, 0.2392]], "starting_structure": "an ordered model of a disordered alloy, made by putting other elements into a structure from the Materials Project or the Crystallography Open Database and relaxing it with the learned potential PET-OMat"}, "defect_in_r²SCAN+rVV10": {"supercell_vectors_Å": [[-5.973, -5.973, 5.973], [-5.973, 5.973, 5.973], [-5.973, 0.0, -11.945]], "the_16_nearest_atoms_from_the_guest_by_charge_Å": {"0": [["As", 1.46, 1.6, 1.61], ["As", -1.44, 1.59, -1.64], ["As", -1.43, -1.65, 1.6], ["As", 1.43, -1.64, -1.61], ["In", -2.98, 2.98, -0.03], ["In", -2.99, -0.04, 2.98], ["In", 3.0, 2.98, 0.0], ["In", 3.0, -0.01, 2.99], ["In", 2.99, -0.04, -3.0], ["In", -2.98, -0.02, -3.02], ["In", -2.98, -3.03, 0.0], ["In", 2.99, -3.03, -0.02], ["Al", 0.02, 3.01, 3.02], ["Al", 0.0, 3.01, -3.04], ["Al", -0.01, -3.05, 3.02], ["Al", 0.02, -3.05, -3.04]]}}}, "notes": {"on all the methods": ["Charges from +2 to −2 were calculated, in a supercell of 48 atoms whose images lie 10.3 Å apart. There, at one mean-value k-point, away from Γ, VASP relaxed 24 defect structures with PBEsol, and then, with r²SCAN+rVV10, the best at each charge that the defect held. A relaxation stops, often at its first step in the second functional, once it is predicted to gain under 4 meV more in the first or 8 meV in the second (16 after its first step), and that gain is counted. One that runs out of steps may have up to 50 meV left. The size correction (after Kumagai and Oba) uses a static permittivity of 13.6. Of the structures in PBEsol, 4 began from random distortions, at a charge of 0. Where PBEsol left other forms near the best there, the lowest few were relaxed in r²SCAN+rVV10 too. Last, one in PBEsol began from the best structure of a nearby charge. That stage found no clearly lower state that is counted.", "The 4f electrons of Er are held in the core, so any band edge, level or trapping that they would bring is left out.", "An electron that might trap itself beside it wasn't sought.", "Only the nearest neighbours are listed, so longer bonds may be left out.", "Every value leaves out spin–orbit coupling, which in r²SCAN+rVV10 narrows the host's gap by 0.10 eV (14%).", "The host was relaxed with its symmetry kept. On a coarser k-mesh that both codes took, VASP's gap with the supercell's PAW files differs from our DFT code's in HSE06 by −0.013 eV (−1.3%), and in DD-RSH-CAM by −0.074 eV (−6.4%). The conduction-band bottom is set by our DFT code's gap, so depths below it from VASP's cells would change by as much against VASP's own.", "DD-RSH-CAM's share of exact exchange comes from the electronic permittivity in r²SCAN, and wasn't made self-consistent. Fitted to the screening in the random-phase approximation on r²SCAN's bands, its inverse range is 1.17 Å⁻¹.", "The search can still miss a lower structure. In 91 settled defects of a random sample, twelve further random starting structures at each charge that they held lowered the least energy at some Fermi level by over 0.1 eV in 11, in r²SCAN's first supercell. The median of those falls was 0.4 eV (17% of the gap), and the largest 1.9 eV. Counting unstable charges too, 27 of 424 states fell by over 0.1 eV. This record's values include no such further random structures.", "To scale any error here, 0.1 eV is 9.6% of this crystal's gap in HSE06. The tests and other runs of ours that the methods' notes cite mostly used earlier builds of the programs."], "on r²SCAN+rVV10": ["Aligned by the mean electrostatic potential, HSE06's valence-band top lies 0.17 eV below r²SCAN+rVV10's, and its conduction-band bottom 0.13 eV above r²SCAN+rVV10's, whose gap is 0.74 eV with the supercell's settings. Unless it is said below, a deep level stays put while those edges move, so its depth changes by that edge's shift.", "With r²SCAN+rVV10, VASP also relaxed the states that are stable or nearly so in a larger supercell, of 96 atoms whose images lie 14.6 Å apart, and corrected them likewise. That changed their energies by −0.04 eV at 0. In that cell they and the perfect crystal were last relaxed with four k-points in place of one, which by itself changed their energies by up to 0.04 eV. The results include those changes, while the structures are the first cell's. Any other charge takes the change of the nearest one that was repeated. Counting from the valence-band top, the first cell alone gave no level in the gap.", "The defect is neutral at every Fermi level, with no level in the gap.", "At a charge of 0, it has 4 As at 2.70 Å, where In had 4 As at 2.63 Å.", "These energies put the crystal 8 meV per atom above its competing phases of other formulas, which is within the functional's error, so it is taken as level with them, which narrows the chemical potentials' range or fixes them.", "With the Fermi level at the valence-band top, the formation energy is 3.69 eV at a charge of +2 and 5.94 eV at −2. By these runs those charges are never stable, and in a larger cell the defect may not keep them.", "The chemical potentials rest on energies at 0 K in r²SCAN+rVV10, by our DFT code, of the elements, the host and any competing phases, each relaxed within its symmetry and searched for lower magnetic states in small cells. Those phases were picked from lists of known and predicted crystals by earlier calculations and learned potentials' estimates, so one may have been missed. Unmeasured cells that seem to be only the host with a little of the guest weren't counted.", "The formation energy depends only on the difference between the two chemical potentials, and other pairs may give the same.", "In our DFT code's runs too the 4f electrons of Er were held in the core, which can put a potential that is counted from the metal some tenths of an eV off."], "on HSE06": ["Our DFT code then relaxed the perfect cell and three of the defect's structures in HSE06, on the same lattice but without dispersion forces. The perfect cell's atoms hardly moved. The valence-band top and the gap of 1.04 eV are HSE06's by our DFT code for the crystal's own cell, whose atoms were relaxed likewise, but on a k-mesh and with its symmetry kept. That hardly changed the gap.", "At each structure's end our DFT code searched for a lower electronic state, with the net spin free. The atoms were held in that search, so it can miss a state that is lower only once they have moved. For the states that count it found none more than 0.03 eV lower.", "With r²SCAN+rVV10, VASP also relaxed the states that are stable or nearly so in a larger supercell, of 96 atoms whose images lie 14.6 Å apart, and corrected them likewise. That changed their energies by −0.04 eV at 0. In that cell they and the perfect crystal were last relaxed with four k-points in place of one, which by itself changed their energies by up to 0.04 eV. HSE06 wasn't run in that cell, and its energies at those charges are given the same changes. Any other charge takes the change of the nearest one that was repeated.", "The defect is neutral at every Fermi level, with no level found in the gap. No positive state was found to be stable in the gap. No negative state was found to be stable in the gap.", "Counting from the valence-band top, the study from r²SCAN+rVV10's energies, in the same gap, has no level in the gap.", "At a charge of 0, it has 4 As at 2.75 Å, where In had 4 As at 2.63 Å.", "The defect's own relaxation in HSE06 gained 0.06 eV at +2, 0.02 eV at 0 and 0.01 eV at −2."], "on DD-RSH-CAM": ["Our DFT code then relaxed the perfect cell and three of the defect's structures in DD-RSH-CAM, on the same lattice but without dispersion forces. The perfect cell's atoms hardly moved. The valence-band top and the gap of 1.15 eV are DD-RSH-CAM's by our DFT code for the crystal's own cell, whose atoms were relaxed likewise, but on a k-mesh and with its symmetry kept. That hardly changed the gap. DD-RSH-CAM's share of exact exchange falls from 100% at short range to 9% at long range, which is the inverse of the crystal's electronic permittivity, and is half way between at 0.4 Å.", "At each structure's end our DFT code searched for a lower electronic state, with the net spin free. The atoms were held in that search, so it can miss a state that is lower only once they have moved. For the states that count it found none more than 0.03 eV lower.", "With r²SCAN+rVV10, VASP also relaxed the states that are stable or nearly so in a larger supercell, of 96 atoms whose images lie 14.6 Å apart, and corrected them likewise. That changed their energies by −0.04 eV at 0. In that cell they and the perfect crystal were last relaxed with four k-points in place of one, which by itself changed their energies by up to 0.04 eV. DD-RSH-CAM wasn't run in that cell, and its energies at those charges are given the same changes. Any other charge takes the change of the nearest one that was repeated.", "The defect is neutral at every Fermi level, with no level found in the gap. No positive state was found to be stable in the gap. No negative state was found to be stable in the gap.", "Counting from the valence-band top, the study from r²SCAN+rVV10's energies, in HSE06's gap of 1.0 eV, has no level in the gap.", "At a charge of 0, it has 4 As at 2.75 Å, where In had 4 As at 2.63 Å.", "The defect's own relaxation in DD-RSH-CAM gained 0.02 eV at +2, 0.02 eV at 0 and 0.01 eV at −2."]}, "run_times": ["HSE06 single point, with a search for lower states, in our DFT code (48 atoms): 328 s on 8 vCPUs (Intel Xeon).", "HSE06 relaxation, with a search for lower states, in our DFT code, 4 runs (48 atoms): 268 to 508 s each on 8 vCPUs (AMD EPYC, Intel Xeon).", "HSE06 band edges of the host in our DFT code, 2 runs (8 atoms): 13 s each on 16 vCPUs (AMD EPYC).", "HSE06 relaxation of the host's own cell in our DFT code (8 atoms): 22 s on 8 vCPUs (Intel Xeon).", "DD-RSH-CAM single point, with a search for lower states, in our DFT code (48 atoms): 418 s on 8 vCPUs (Intel Xeon).", "DD-RSH-CAM relaxation, with a search for lower states, in our DFT code, 4 runs (48 atoms): 417 to 1,295 s each on 8 vCPUs (Intel Xeon).", "DD-RSH-CAM band edges of the host in our DFT code, 2 runs (8 atoms): 14 to 25 s each on 16 vCPUs (AMD EPYC, Intel Xeon).", "DD-RSH-CAM relaxation of the host's own cell in our DFT code (8 atoms): 57 s on 8 vCPUs (Intel Xeon).", "HSE06 single point of a reference in our DFT code, 2 runs (1 to 2 atoms): 21 to 26 s each on 8 vCPUs (AMD EPYC).", "r²SCAN+rVV10 single point, with a search for lower states, in our DFT code, 2 runs (48 atoms): 81 to 138 s each on 8 vCPUs (Intel Xeon).", "r²SCAN+rVV10 single point of a reference in our DFT code, 2 runs (1 to 2 atoms): 5 s each on 8 vCPUs (AMD EPYC)."]}